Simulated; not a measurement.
{"material": "amorphous Ta₀.₆Ti₀.₄O₁.₉₇N₀.₂₂ on 4H-SiC", "family": "amorphous insulators on GaN and silicon carbide", "design": {"channel": "4H-SiC", "host": "Ta", "guest": "Ti", "share": 0.4, "nitrogen": 0.1}, "what": "band alignment of amorphous Ta₀.₆Ti₀.₄O₁.₉₇N₀.₂₂ on 4H-SiC(0001)", "method": "The line-up is the mean of 10 stacks in r²SCAN, and the insulator's edges are the median of 6 vibrating cells in dielectric-dependent PBE0. All were quenched with the learned potential PET-MAD. The channel's edges are HSE06's, with spin–orbit coupling. The code is our DFT code, but for the channel's lattice and spin–orbit shift and the permittivity, which are VASP's. The interfaces are abrupt, with no interlayer. A stack has a gap if r²SCAN gives it over 0.3 eV at its one k-point. The others are averaged in, and the barriers are unsound if they are the majority. The optical permittivity is from r²SCAN in VASP.", "check_against_measurements": {"summary": "Barriers for holes were compared with 18 photoemission values from three groups, mostly of simple oxides on GaN. A change of insulator within one group's values was 0.63 eV off, against 1.03 eV for predicting no change, but among the metal oxides alone it was hardly better than predicting no change. Barriers for electrons failed the same check (1.6 eV off, no better than no change), and oxynitrides, the interface's own dipole and the other properties are unchecked.", "properties": {"barrier for holes": {"bar": "missed, with an error in a change of 0.63 eV, where 0.5 was allowed and predicting no change gives 1.03", "least_change_taken_as_resolved": "0.65 eV"}}, "failed": {"barrier for electrons": "an error in a change of 1.63 eV, against a bar of 0.50 and 1.60 for predicting no change"}}, "caveats": ["The hybrid's gaps of these glasses can miss those of real films by about 2 eV either way. Silica's is 9.9 eV against a measured 8.9 (Afanas'ev and Stesmans, 2000), and MgO's barriers on GaN are 2.3 eV for holes and 0.1 for electrons, against a measured 1.2 and 2.8 (Supardan and colleagues, 2019)."], "caution": "Some of these results are doubtful; see the notes after them.", "percent_of_stacks_with_a_gap": 100.0, "channel_gap_ev": 3.137, "values": {"electron_barrier_ev": -0.099, "hole_barrier_ev": 1.531, "insulator_gap_ev": 4.569, "density_g_cm3": 5.887, "optical_permittivity": 4.586}, "standard_errors_of_sampling": {"electron_barrier_ev": 0.096, "hole_barrier_ev": 0.078, "insulator_gap_ev": 0.074, "density_g_cm3": 0.091, "optical_permittivity": 0.062}, "definitions": "The barrier for holes is the channel's valence edge less the insulator's, and that for electrons is the insulator's conduction edge less the channel's. By our own rule, the glass's valence edge passes over one filled level for every 20 anions, which in oxides usually puts it 0.2 to 0.7 eV under the highest, and with nitrogen can put it further. Its conduction edge passes over up to as many empty levels that are spread over fewer than ten atoms.", "notes_on_the_results": {"known_limit": "Against 12 measured cases on GaN and SiC, ten of this method's conduction edges were within about 0.8 eV, as often high as low. MgO's was about 3 eV too low, and that of an oxide of Al and Ti 1.5 eV too high. So a change in the barrier for electrons between insulators was no better than predicting none. "}, "run_times": ["r²SCAN and HSE06 on the channel's crystal in our DFT code (8 atoms): 8 s on 16 vCPUs (Intel Xeon).", "melt, quench and vibrations of the glass with PET-MAD, 6 runs (102 atoms): 903 to 2,174 s each on 4 vCPUs (AMD EPYC, Intel Xeon).", "r²SCAN relaxation of the glass in our DFT code, 6 runs (102 atoms): 172 to 841 s each on 16 vCPUs (AMD EPYC, Intel Xeon).", "levels of the glass in our DFT code, once with HSE06 and twice with dielectric-dependent PBE0, 6 runs (102 atoms): 287 to 978 s each on 16 vCPUs (AMD EPYC, Intel Xeon).", "melt and quench of the insulator on the channel with PET-MAD, 10 runs (275 atoms): 921 to 2,234 s each on 16 vCPUs (AMD EPYC, Intel Xeon).", "r²SCAN relaxation of the stack in our DFT code, 10 runs (371 atoms): 203 to 427 s each on 16 vCPUs (AMD EPYC, Intel Xeon)."]}